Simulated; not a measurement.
{"formula": "Cr4InGaN2", "space_group": "P-6m2", "property": "plasma frequency and Fermi velocity", "method": {"name": "r²SCAN", "program": "The DFT code and BoltzTraP2 26.3.1", "known_error": "In our tests on 28 metals, its plasma frequencies missed the measured ones by 13% in the median and were mostly too high, most of all in the magnets Fe and FeSn, at 1.7 and 2.6 times the measured."}, "notes": ["BoltzTraP2 interpolated the bands from 462 irreducible k-points. The sums over the Fermi surface are at 300 K, without spin–orbit coupling, averaged over magnetic domains. The plasma frequency is Drude's, unscreened. All electrons are taken to have one mean free path λ, which isn't calculated. Correlations that make electrons heavier are left out.", "These are the figures of the magnetic order that is given, and can change much with that order.", "The remaining notes are on the crystal's structure and ground state.", "r²SCAN can give a metal moments that are too large, or that the real one lacks, and can choose the wrong order.", "r²SCAN's large moments on Cr made several metals' volumes over 5% too large in our tests."], "caution": "The crystal's structure or ground state is in some doubt; see the notes after the results.", "values": {"plasma_frequency_eV": 1.52, "rms_fermi_velocity_1e5_m_per_s": 2.09, "resistivity_times_mean_free_path_1e-16_ohm_m2": 52.5, "lowest_plasma_frequency_eV": 1.33, "highest_plasma_frequency_eV": 1.61, "resistivity_times_mean_free_path_along_best_axis_1e-16_ohm_m2": 48.4, "resistivity_times_mean_free_path_along_worst_axis_1e-16_ohm_m2": 63.4}, "structure": {"cell": {"a": 2.942, "c": 13.347}, "sites": [["Cr", "2g", 0, 0, 0.3453], ["Cr", "2h", "1/3", "2/3", 0.1736], ["In", "1a", 0, 0, 0], ["Ga", "1d", "1/3", "2/3", 0.5], ["N", "2i", "2/3", "1/3", 0.2629]], "relaxed_in": "r²SCAN", "starting_structure": "a calculated one from the Open Quantum Materials Database"}, "ground_state": {"method": "r²SCAN", "program": "dft", "energy_above_hull_meV_per_atom": 84, "magnetic_order": "antiferromagnetic"}, "notes_on_the_results": {"notes": ["The plasma frequency is 1.61 eV in the ab plane and 1.33 along c, with a root mean square of 1.52. On their own k-mesh, these sums have 0.25 states per eV and atom at the Fermi level.", "The resistivity times λ is 48.4 × 10⁻¹⁶ Ω m² in the ab plane and 63.4 along c, with a harmonic mean of 52.5.", "The remaining notes are on the crystal's structure and ground state.", "In its magnetic order, a distortion strains the crystal by up to 2.4% and shifts atoms by up to 0.08 Å, which is averaged out in the structure that is given."]}, "run_times": {"this_property": ["r²SCAN single point with band energies, 5 runs (16 atoms, 432 k-points, spin-polarised): from 16 s (bands at 82 k-points) to 1.7 min (bands at 462 k-points) on 16 vCPUs, summing to 5.0 min.", "BoltzTraP2, band interpolation and Boltzmann transport, 3 runs (16 atoms): from 3 s (12 bands, 82 irreducible k-points) to 5 s (14 bands, 462 irreducible k-points) on 4 vCPUs (AMD EPYC), summing to 11 s.", "Together these used 81 vCPU-minutes."]}}